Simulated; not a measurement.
{"material": "amorphous In₇₁Ga₂₃Sn₆ oxide", "family": "amorphous oxide semiconductors", "design": {"base": "In", "second": "Sn", "second_percent": 6, "third": "Ga", "third_percent": 23, "fourth": null, "fourth_percent": 0}, "nominal_atomic_percent": {"Ga": 9.09, "In": 28.06, "O": 60.47, "Sn": 2.37}, "method": "One cell of this glass, which learned potentials quenched from the melt and DFT then relaxed. One cell's values scatter about the glass's. Springs kept the hot anions from pairing. So fast a quench leaves more disorder than a real glass has, and the composition may really crystallise or unmix. VASP then calculated the cells in r²SCAN+rVV10 at one k-point, without spin. A cell counts as relaxed if no force is over 0.15 eV/Å. A learned potential proposes how the ions follow a strain or a field, and directions in which it slides are pinned. That can leave one cell's modulus a fifth too high. The moduli are Voigt's averages, an upper bound. Neighbours are counted within 1.32 times the cation's usual distance to its three nearest anions, and their means are over the cations. The mean bond length averages each kind of bond's median. The formation energy is from the elements' crystals and molecules, whose runs had their own cutoff and k-meshes, with no correction. The electrons' responses are plain r²SCAN's. ε∞ is from our DFT code, by perturbation theory on a 3×3×3 mesh, with the cells as VASP had relaxed them. The ions' part of κ is VASP's, with Born charges from a finite field at one k-point. The spectrum is VASP's, of independent electrons on a 3×3×3 mesh, with the empty bands raised by HSE06's shift. Tauc's line is fitted where α is 30,000 to 200,000 per cm, and no gap is given where it ends well below the cells' lowest transitions. The index is at 633 nm, from our DFT code's ε∞, with that spectrum's dispersion.", "check_against_measurements": {"summary": "Against measurements on dense films and bulk glasses of oxides and oxynitrides, this method's mean error, and its root-mean-square error in a change, were: density 1% low and 5% (45 cases); Young's modulus 18% low and 21% (29 cases); index 1% high and 3% (34 cases); dielectric constant κ 3% low and 37% (76 cases); Tauc gap 13% low and 23% (31 cases, and 1 with no value). Over amorphous materials of all sorts, they were 1% high and 2% for 50 bond lengths, and 1% high and 13% for 53 coordination numbers. No formation energy or thermal conductivity was compared. Those cases had ε∞ from VASP's finite field at one k-point, so the index and κ with our DFT code's ε∞ haven't been compared with measurements.", "properties": {"density": {"bar": "met", "least_change_taken_as_resolved": "12%"}, "Young's modulus": {"bar": "missed, with an error in a change of 21% (23% among films), against a bar of 11% and 64% for predicting no change", "least_change_taken_as_resolved": "26%"}, "refractive index": {"bar": "missed, with an error in a change of 4.1% among films, against a bar of 3.5% and 19% for predicting no change", "least_change_taken_as_resolved": "7%"}, "dielectric constant κ": {"bar": "missed, with an error in a change of 37% (45% among films), against a bar of 15% and 90% for predicting no change", "least_change_taken_as_resolved": "57%"}, "mean bond length": {"bar": "missed, with an error in a change of 2.7% among films, against a bar of 2% and 22% for predicting no change", "least_change_taken_as_resolved": "4%"}, "mean coordination number": {"bar": "missed, with an error in a change of 13% (15% among films), against a bar of 10% and 69% for predicting no change", "least_change_taken_as_resolved": "17%"}}}, "atoms_in_the_cell": {"Ga": 9, "In": 29, "O": 61, "Sn": 2}, "density_g_per_cm3": 6.505, "youngs_modulus_gpa": 102.347, "mean_coordination": 5.325, "mean_bond_length_angstrom": 2.092, "formation_energy_ev_per_atom": -1.827, "static_dielectric_constant": 16.092, "refractive_index": 2.144, "bulk_modulus_gpa": 110.659, "shear_modulus_gpa": 38.023, "electronic_dielectric_constant": 4.318, "hse06_gap_between_levels_at_gamma_ev": 2.251, "failures": [], "structure_from_the_learned_potential": {"cubic_cell_side_angstrom": 11.0, "positions_angstrom": {"Ga": [[9.304, 10.896, 2.37], [0.892, 7.222, 9.058], [4.479, 7.116, 2.129], [6.547, 0.773, 1.028], [10.007, 4.977, 10.777], [3.109, 8.201, 4.859], [5.959, 8.627, 6.084], [9.68, 8.584, 7.046], [1.328, 3.328, 0.704]], "In": [[1.922, 4.367, 8.789], [1.65, 6.622, 1.246], [0.048, 8.94, 3.883], [2.136, 0.21, 5.862], [4.877, 1.732, 6.537], [8.023, 10.95, 5.241], [10.973, 1.992, 8.053], [7.098, 6.799, 8.438], [4.284, 5.496, 6.356], [1.53, 0.891, 2.388], [9.481, 2.045, 10.84], [7.67, 0.143, 8.452], [6.176, 9.026, 10.78], [7.806, 5.946, 5.323], [9.652, 8.113, 10.893], [2.66, 9.619, 0.284], [4.458, 3.672, 1.324], [6.45, 3.39, 9.728], [2.753, 3.112, 4.307], [4.785, 10.661, 3.322], [10.448, 2.895, 4.559], [9.935, 5.719, 2.926], [7.472, 2.816, 3.356], [0.735, 10.297, 8.957], [7.407, 8.585, 2.783], [3.441, 1.526, 9.475], [7.228, 5.501, 1.225], [4.072, 6.262, 10.046], [7.922, 3.166, 7.028]], "O": [[7.303, 3.931, 5.222], [2.258, 8.689, 8.796], [1.995, 6.05, 10.134], [0.591, 7.04, 3.145], [4.259, 3.588, 5.584], [4.324, 8.307, 3.499], [1.201, 1.595, 4.404], [0.208, 1.99, 1.199], [5.488, 2.131, 0.238], [1.01, 5.933, 7.612], [3.521, 7.748, 0.64], [0.082, 10.444, 2.442], [9.869, 5.523, 5.096], [6.059, 10.007, 1.705], [5.559, 5.011, 10.828], [2.695, 2.819, 2.247], [9.157, 6.301, 1.051], [2.852, 3.364, 10.639], [10.544, 8.625, 8.688], [10.287, 6.403, 9.708], [0.537, 0.146, 7.08], [3.542, 0.214, 7.564], [5.208, 7.69, 9.088], [5.919, 6.74, 6.04], [7.072, 10.881, 10.372], [3.484, 5.567, 2.037], [9.012, 9.61, 3.902], [4.405, 10.132, 10.118], [8.231, 7.463, 6.805], [5.055, 2.367, 8.49], [2.689, 6.483, 5.306], [10.963, 8.03, 5.821], [7.946, 6.666, 3.402], [1.995, 2.495, 7.976], [6.938, 1.276, 6.504], [6.089, 1.301, 2.904], [0.806, 8.358, 0.208], [4.089, 8.725, 6.329], [8.371, 1.219, 1.41], [1.942, 9.562, 4.584], [6.193, 4.203, 2.431], [9.349, 3.749, 2.997], [8.397, 3.974, 0.002], [1.111, 4.28, 4.791], [1.92, 0.341, 10.321], [6.146, 9.672, 7.623], [8.044, 2.206, 8.924], [10.084, 0.619, 9.408], [7.057, 4.777, 8.139], [6.168, 7.354, 1.399], [9.917, 2.89, 6.574], [3.867, 0.926, 4.846], [6.425, 9.622, 4.596], [7.773, 7.954, 9.962], [8.772, 9.339, 1.332], [3.147, 10.711, 2.004], [10.995, 3.51, 9.876], [3.824, 5.166, 8.276], [0.419, 4.891, 1.194], [8.991, 1.299, 4.017], [8.864, 10.232, 6.984]], "Sn": [[4.152, 9.377, 8.267], [0.696, 6.076, 5.656]]}}, "structure_relaxed_by_dft": {"cubic_cell_side_angstrom": 10.969, "positions_angstrom": {"Ga": [[9.281, 10.891, 2.366], [0.884, 7.177, 9.001], [4.48, 7.079, 2.127], [6.501, 0.78, 1.024], [9.975, 4.974, 10.749], [3.111, 8.172, 4.85], [5.986, 8.595, 6.08], [9.658, 8.583, 7.018], [1.298, 3.303, 0.694]], "In": [[1.929, 4.328, 8.765], [1.649, 6.598, 1.256], [0.058, 8.922, 3.884], [2.135, 0.211, 5.867], [4.869, 1.725, 6.523], [8.0, 10.924, 5.217], [10.946, 1.964, 8.022], [7.11, 6.79, 8.432], [4.287, 5.472, 6.343], [1.529, 0.88, 2.383], [9.442, 2.036, 10.803], [7.657, 0.157, 8.425], [6.158, 9.015, 10.751], [7.773, 5.928, 5.299], [9.633, 8.11, 10.856], [2.648, 9.587, 0.299], [4.426, 3.66, 1.313], [6.438, 3.398, 9.695], [2.747, 3.093, 4.294], [4.77, 10.614, 3.331], [10.421, 2.869, 4.518], [9.917, 5.705, 2.923], [7.434, 2.806, 3.332], [0.744, 10.263, 8.964], [7.397, 8.565, 2.768], [3.496, 1.492, 9.505], [7.217, 5.492, 1.234], [4.052, 6.256, 10.009], [7.912, 3.166, 6.996]], "O": [[7.272, 3.913, 5.194], [2.264, 8.646, 8.779], [1.97, 6.02, 10.112], [0.617, 7.014, 3.173], [4.24, 3.569, 5.581], [4.328, 8.285, 3.487], [1.191, 1.573, 4.403], [0.166, 1.974, 1.225], [5.417, 2.112, 0.207], [1.001, 5.876, 7.575], [3.517, 7.722, 0.64], [0.088, 10.402, 2.426], [9.828, 5.516, 5.096], [6.035, 9.98, 1.703], [5.539, 5.005, 10.798], [2.67, 2.8, 2.236], [9.15, 6.311, 1.048], [2.843, 3.346, 10.61], [10.514, 8.604, 8.672], [10.222, 6.378, 9.637], [0.536, 0.111, 7.075], [3.54, 0.215, 7.569], [5.204, 7.672, 9.053], [5.892, 6.709, 5.967], [7.027, 10.878, 10.329], [3.463, 5.535, 2.047], [8.993, 9.557, 3.906], [4.38, 10.12, 10.096], [8.159, 7.507, 6.759], [5.061, 2.373, 8.463], [2.69, 6.452, 5.299], [10.954, 8.005, 5.817], [7.915, 6.638, 3.372], [2.0, 2.457, 7.944], [6.93, 1.279, 6.481], [6.031, 1.316, 2.894], [0.799, 8.336, 0.242], [4.098, 8.696, 6.318], [8.32, 1.243, 1.402], [1.948, 9.543, 4.576], [6.151, 4.201, 2.424], [9.303, 3.746, 2.977], [8.345, 3.983, 10.967], [1.099, 4.27, 4.727], [1.913, 0.359, 10.326], [6.142, 9.663, 7.617], [8.048, 2.221, 8.899], [10.048, 0.593, 9.394], [7.047, 4.784, 8.094], [6.161, 7.338, 1.376], [9.895, 2.854, 6.534], [3.857, 0.92, 4.838], [6.406, 9.61, 4.581], [7.764, 7.967, 9.933], [8.733, 9.346, 1.31], [3.146, 10.67, 2.008], [10.968, 3.487, 9.871], [3.815, 5.147, 8.259], [0.406, 4.881, 1.205], [8.972, 1.278, 3.972], [8.861, 10.24, 6.957]], "Sn": [[4.149, 9.351, 8.244], [0.703, 6.053, 5.617]]}}, "run_times": ["r²SCAN response to a field in our DFT code, 4 runs (96 to 104 atoms): 27 to 41 s each on one H100."]}